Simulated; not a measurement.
{"formula": "CrMoO4Cl", "space_group": "C2/m", "property": "band gap", "method": {"name": "HSE06, without phonons or spin–orbit coupling", "program": "dft", "known_error": "In our tests on 44 magnetic insulators of 3d metals, HSE06 missed the measured gap, mostly an edge of absorption, by 0.7 eV on average, and was usually too wide."}, "notes": ["Whether the gap is direct is judged in the zone of the magnetic cell, which is twice as large as the crystal's primitive cell and folds its bands.", "Excitations within a partly filled d shell can absorb light far below this gap.", "The remaining notes are on the crystal's structure and ground state.", "r²SCAN+U can choose the wrong magnetic order, or give one to a crystal that really has none."], "structure": {"cell": {"a": 8.855, "b": 6.736, "c": 8.822, "beta": 119.07}, "sites": [["Cr", "4i", 0.0432, 0, 0.216], ["Mo", "4i", 0.3098, 0, 0.6746], ["O", "4i", 0.1214, 0, 0.6951], ["O", "4i", 0.2457, 0, 0.4501], ["O", "8j", 0.0612, 0.2897, 0.2261], ["Cl", "4i", 0.2005, 0, 0.0647]], "relaxed_in": "r²SCAN+U (U = 1 eV on Cr and 2.7 eV on Mo)", "starting_structure": "a calculated one from the Alexandria database"}, "values": {"band_gap_eV": 3.87, "gap_type": "direct", "least_direct_gap_eV": 3.87, "sizes_of_the_largest_moments_within_atomic_spheres_μB": {"Cr": 2.43}}, "ground_state": {"method": "r²SCAN+U", "program": "dft", "energy_above_hull_meV_per_atom": 13, "band_gap_eV": 2.65, "magnetic_order": "antiferromagnetic"}, "run_times": {"this_property": ["HSE06 single point with band energies (28 atoms, 24 k-points, bands at 8 k-points, spin-polarised): 52 s on 32 vCPUs (Intel Xeon)."]}}